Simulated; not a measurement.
{"formula": "CuZn", "space_group": "Pm-3m", "property": "the elastic constants, and the bulk, shear and Young's moduli", "method": {"name": "small strains, starting from the crystal as relaxed in vdW-DF3-opt2", "program": "VASP 6.6.1", "run_in": "vdW-DF3-opt2", "as_run": ["VASP strained the relaxed crystal, in vdW-DF3-opt2."], "in_general": "The cell is strained slightly along each independent direction, its atoms are relaxed, and the elastic constants are read from the stresses, in the ground state's own method and magnetic order. The moduli are Hill's means for a dense polycrystal at 0 K. They say how a perfect crystal gives at first, and nothing of when it yields or breaks. Our DFT code, VASP or ABINIT gives the forces and stresses, and our own scripts fit the constants to them. Outside our DFT code they also relax the atoms, and they correct VASP's stress for its cutoff."}, "notes": ["VASP strained the relaxed crystal, in vdW-DF3-opt2."], "caution": "Some of these results are doubtful; see the notes after them.", "values": {"bulk_modulus_in_GPa": 124, "shear_modulus_in_GPa": 32, "Young's_modulus_in_GPa": 88}, "structure": {"cell": {"a": 2.939}, "sites": [["Cu", "1a", 0, 0, 0], ["Zn", "1b", 0.5, 0.5, 0.5]], "relaxed_in": "vdW-DF3-opt2", "starting_structure": "a measured one from the Crystallography Open Database"}, "notes_on_the_results": {"notes": ["Elastic constants in GPa (atoms relaxed under strains of about 2%): C₁₁ = 130, C₁₂ = 121, C₄₄ = 84.2.", "A polycrystal, by Hill's mean: bulk modulus 124 GPa, shear modulus 31.9 GPa, Young's modulus 88.1 GPa, Poisson's ratio 0.38. The crystal is so anisotropic that the mean is only a rough guide, since Reuss's and Voigt's bounds put the shear modulus between 11.3 and 52.5 GPa."]}, "run_times": {"this_calculation": ["The learned potential PET-OMat, finite-difference Hessian to precondition DFT's relaxation, 2 runs (2 atoms): 1 s each on 4 vCPUs (Intel Xeon).", "VASP, vdW-DF3-opt2 relaxation in a fixed cell for the elastic constants, 2 runs (2 atoms, 28×28×28 k-mesh, 1 step): 3.7 to 4.0 min each on 16 vCPUs.", "Together these used 2.1 vCPU-hours."]}}